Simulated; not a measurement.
{"formula": "Na5AlS4", "space_group": "P2_1/m", "property": "effective masses", "method": {"name": "r²SCAN without spin–orbit coupling or phonons, as the bare bands' conductivity masses, averaged over each edge's carriers at 300 K", "program": "The DFT code and BoltzTraP2 26.3.1", "known_error": "We have no test on bands as narrow as its holes', whose masses depend strongly on the functional, and whose real carriers often hop as small polarons, while in our tests the electrons' masses of 12 semiconductors were 8% off HSE06's."}, "notes": ["A carrier's mass is the harmonic mean over directions.", "The distance to the next band is the least at one k-point, among the states within 0.1 eV of the edge.", "Coordinates of k are in the reciprocal axes of the conventional cell.", "The remaining notes are on the crystal's structure and ground state.", "The gap in r²SCAN is typically 20 to 30% too narrow, by our tests."], "caution": "The crystal's structure or ground state is in some doubt; see the notes after the results.", "values": {"electron_mass_mₑ": 0.33, "electron_masses_by_direction_mₑ": {"along b": 0.31, "at 10° from c": 0.32, "at 10° from the normal to the bc plane": 0.36}, "electron_density_of_states_mass_mₑ": 0.32, "effective_density_of_conduction_states_at_300_K_per_cm3": 4.6e+18, "conduction_bottom_at": "Γ", "distance_to_the_next_conduction_band_eV": 1.23, "hole_mass_mₑ": 4.5, "hole_masses_by_direction_mₑ": {"at 6° from the normal to the bc plane": 3.2, "along b": 3.6, "at 6° from c": 15}, "hole_density_of_states_mass_mₑ": 5.8, "effective_density_of_valence_states_at_300_K_per_cm3": 3.5e+20, "valence_top_at": "zone-boundary point k = (0.5, 0, 0)", "distance_to_the_next_valence_band_eV": 0.0}, "structure": {"cell": {"a": 6.704, "b": 8.573, "c": 7.681, "beta": 91.36}, "sites": [["Na", "2a", 0, 0, 0], ["Na", "2e", 0.0383, 0.25, 0.4658], ["Na", "2e", 0.3299, 0.25, 0.8456], ["Na", "4f", 0.3476, 0.5289, 0.3348], ["Al", "2e", 0.6423, 0.25, 0.1827], ["S", "2e", 0.3032, 0.25, 0.1883], ["S", "2e", 0.7505, 0.25, 0.904], ["S", "4f", 0.2354, 0.5314, 0.6782]], "relaxed_in": "r²SCAN", "starting_structure": "a guess, made by putting other elements into another crystal's structure, and relaxing or resizing it with learned potentials"}, "ground_state": {"method": "r²SCAN", "program": "dft", "energy_above_hull_meV_per_atom": 9, "magnetic_order": "none"}, "notes_on_the_results": {"notes": ["The remaining notes are on the crystal's structure and ground state.", "The crystal lies 9 meV per atom above another structure of this formula, one from OQMD in space group Pbca."]}, "run_times": {"this_property": ["r²SCAN single point with band energies, 6 runs (20 atoms, 24 k-points): from 8 s (bands at 142 k-points) to 24 s (bands at 320 k-points) on 16 vCPUs, summing to 1.7 min.", "BoltzTraP2, band interpolation and Boltzmann transport (20 atoms, 8 bands, 682 irreducible k-points): 16 s on 4 vCPUs (AMD EPYC).", "Together these used 28 vCPU-minutes."]}}